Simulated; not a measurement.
{"formula": "BeH2", "space_group": "Ibam", "property": "relaxed structure and ground state", "method": {"name": "BLYP", "program": "dft", "in_general": "The crystal is relaxed with density functional theory in a plane-wave PAW code, using BLYP, a GGA functional, with spin. DFT starts from a learned potential's guess (PET-MAD or PET-OMat) where that lies near the starting structure, and from the starting structure too where the guess goes far. A few collinear magnetic orders are tried wherever a moment survives, and the relaxation keeps the starting symmetry unless such an order lowers it. All this is at 0 K, for perfectly ordered crystals, without zero-point energy, spin–orbit coupling, a Hubbard U or long-range dispersion forces."}, "structure": {"cell": {"a": 4.389, "b": 9.311, "c": 7.76}, "sites": [["Be", "4a", 0, 0, 0.25], ["Be", "8j", 0.131, 0.1668, 0], ["H", "8j", 0.1808, 0.7912, 0], ["H", "16k", 0.2031, 0.0855, 0.1501]], "relaxed_in": "BLYP", "starting_structure": "a measured one from the Crystallography Open Database", "before_relaxation": {"space_group": "Ibam", "cell": {"a": 4.16, "b": 9.082, "c": 7.707}, "sites": [["Be", "4a", 0, 0, 0.25], ["Be", "8j", 0.1253, 0.1699, 0], ["H", "8j", 0.2177, 0.8055, 0], ["H", "16k", 0.1949, 0.0895, 0.1515]]}}, "values": {"volume_Å3_per_atom": 8.81, "density_g_per_cm3": 0.69, "formation_energy_eV_per_atom": -0.192, "band_gap_eV": 6.29, "least_direct_gap_eV": 6.29, "magnetic_order": "none"}, "measured": ["Measured at an unlisted temperature: a = 4.160 Å, b = 9.082 Å and c = 7.707 Å (Smith et al., Solid State Communications 67, 491, 1988; COD 1540992). The relaxed volume is 8.9% larger. In the measured cell, the relaxed fractional coordinates put every atom but H within 0.04 Å of its measured place, and every H within 0.21 Å. A measured place of H is often rough, above all where it was found with X-rays, which hardly see H and put it too near the atom that it is bonded to."], "notes_on_the_results": {"notes": ["Relaxed BeH₂: space group Ibam, 18 atoms in the primitive cell, 8.81 Å³ per atom, 0.69 g/cm³", "Neighbours: Be1 has 4 H at 1.42 Å [BeH₄ tetrahedron, angles 103 to 114°]. Be2 has 4 H at 1.42 Å [BeH₄ tetrahedron]. H1 has 2 Be at 1.42 Å (141° apart). H2 has 2 Be at 1.42 Å (127° apart). The shortest Be–Be distance is 2.55 Å.", "Formation energy: −0.192 eV per atom, from hcp Be (space group P6_3/mmc) and H₂ molecules.", "Magnetism: no moments survive from a start with parallel spins.", "Band gap (BLYP): 6.29 eV, direct, at the zone-boundary point k = (0, 1, 0). Here k is in the reciprocal axes of the conventional cell."]}, "run_times": {"this_calculation": ["BLYP single point, 2 runs (18 atoms): 6 s (288 k-points) and 9 s (81 k-points, spin-polarised) on 4 vCPUs.", "BLYP relaxation, 2 runs (18 atoms): 8 s (81 k-points, 8 steps) and 8 s (72 k-points, 2 steps) on 4 vCPUs (Intel Xeon).", "BLYP single point with band energies, 2 runs (18 atoms, 72 k-points): 3 s (bands at 4 k-points) and 6 s (bands at 76 k-points) on 4 vCPUs.", "Together these used 2.7 vCPU-minutes."]}}